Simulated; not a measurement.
{"formula": "Na4Sc3PaTe8", "space_group": "R-3m", "property": "magnetic ground state among collinear orders", "method": {"name": "r²SCAN+rVV10", "program": "dft", "known_error": "On compounds of Ce, Yb and the actinides in our tests, it told rightly whether a magnet has a net moment or is an antiferromagnet in 29 of 41, and gave moments to 30 of 43 that have no magnetic order. Its competing phases and elements may have used any of our builds. Put on one zero, their energies agreed within 0.13 meV per atom in nine of ten, but about one magnetic run in fifty ended in another state."}, "notes": ["The moments are spins alone, and a site's is that within a sphere whose radius is about 0.4 of its atom's shortest bond.", "The values with spin–orbit coupling rest on a further run, with no atom moved and the spins started along c. All the others leave it out.", "Few compounds of Pa have been made, so a missing competing phase is likelier than usual.", "A partly filled 5f shell has several states in r²SCAN, and a calculation can end in one that is up to 0.1 eV per atom above the lowest, with another gap and another ranking of the magnetic orders. In our tests, r²SCAN's volumes for metals with moments on uranium, plutonium or americium ran from 6% too small to 15% too large.", "r²SCAN+rVV10 can give a metal moments that are too large, or that the real one lacks, and can choose the wrong order."], "caution": "Some of these results are doubtful; see the notes after them.", "structure": {"cell": {"a": 8.532, "c": 22.346}, "sites": [["Na", "3a", 0, 0, 0], ["Na", "9e", 0.5, 0, 0], ["Sc", "9d", 0.5, 0, 0.5], ["Pa", "3b", 0, 0, 0.5], ["Te", "6c", 0, 0, 0.2405], ["Te", "18h", 0.1605, 0.8395, 0.0896]], "relaxed_in": "r²SCAN+rVV10", "starting_structure": "a calculated one from the Alexandria database"}, "values": {"magnetic_order": "ferrimagnetic", "kind_of_order_is_decided_in_this_method": false, "net_moment_μB_per_formula_unit": 0.3, "magnetisation_T": 0.007, "site_moments_μB": {"Sc": [0.18, 0.05, -0.12], "Pa": [1.28, -1.15]}, "spin_polarisation_at_fermi_level_percent": -15, "with_spin_orbit": {"sizes_of_spin_moments_μB": {"Sc": {"from": 0.01, "to": 0.16}, "Pa": 1.09}, "net_spin_moment_μB_per_formula_unit": 0.08}, "without_it_on_the_same_k_points": {"sizes_of_spin_moments_μB": {"Sc": {"from": 0.04, "to": 0.17}, "Pa": {"from": 1.16, "to": 1.27}}, "net_spin_moment_μB_per_formula_unit": 0.25}, "list_of_orders": [{"order": "the ground state's order (spins opposed in 2/3 of the Pa–Pa pairs at 8.52 Å and 2/3 at 8.94 Å)", "energy_meV_per_magnetic_atom": -16.5}, {"order": "parallel spins", "energy_meV_per_magnetic_atom": 0}, {"order": "spins opposed in none of the Pa–Pa pairs at 8.52 Å and all at 8.94 Å", "energy_meV_per_magnetic_atom": 5.9}, {"order": "spins opposed in 2/3 of the Pa–Pa pairs at 8.52 Å and 1/3 at 8.94 Å", "energy_meV_per_magnetic_atom": 23}]}, "ground_state": {"method": "r²SCAN+rVV10", "program": "dft", "energy_above_hull_meV_per_atom": 20}, "notes_on_the_results": {"notes": ["By their coarse meshes of k-points, the list's energies can be several meV off.", "The polarisation is averaged over about 0.1 eV, and is negative since it favours the minority spin.", "The moments on protactinium are the spins alone, without the orbital moment, which opposes the spin and is usually as large or larger. The real moments on protactinium, and their order, may be quite different, and in many such metals they vanish.", "The magnetic order is undecided, since the lowest states are too close to rank with confidence. One of them has a net moment of 2.0 μB per formula unit, and the values are for another. Spins are opposed in 2/3 of the Pa–Pa pairs at 8.53 Å and in 2/3 at 8.93 Å.", "This is the lowest state found from seven collinear starts. The list's distances and energies, per Pa, are from rougher runs with fewer k-points, on the structure to which parallel spins first relaxed. With the two compared states relaxed and with the full k-points, this state lies 3.1 meV per Pa below parallel spins. The list leaves out the state without moments, which lies at +425.", "Parallel spins gain 19.6 meV per Pa on leaving the crystal's symmetry, under which the electrons share a degenerate level's orbitals equally. That comes from filling some of those orbitals rather than others, together with the distortion, and mostly from the filling if the atoms hardly move. The comparison of the orders allows for it.", "Spin–orbit coupling, which the search of orders leaves out, splits an f shell's levels by itself, so the real crystal may gain nothing by distorting.", "In its magnetic order, a distortion strains the crystal by up to 0.3% and shifts atoms by up to 0.02 Å, which is averaged out in the structure that is given.", "The ground state's Fermi level lies about 0.5 eV above a gap of about 0.9 eV, with 4 electrons between them for every 32 atoms. It isn't a half-metal: the minority spin has a gap of 0.30 eV, but the Fermi level lies 0.21 eV above it. DFT can miss strong correlation in the 5f bands of protactinium, so the real states at the Fermi level may be quite different.", "Spin–orbit coupling takes the ground state's density of states at the Fermi level from 0.36 to 0.52 per eV per atom. So large a change may come from a sharp peak, and is then unreliable."]}}